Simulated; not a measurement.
{"formula": "RbCdFeBr5", "space_group": "C2/c", "property": "Bader charges", "method": {"name": "r²SCAN+U+rVV10 (U = 2.5 eV on Fe), with Bader's analysis of the density", "program": "our DFT code", "known_error": "In our tests on over 100 crystals, our DFT code's and VASP's mean charges of an element differed by 0.01 e in the median, and by about 0.3 e at most, in perchlorates, where our DFT code's match a calculation with all the electrons."}, "notes": ["Sites are numbered by element in the order of the structure's list, and are given only where an element's atoms differ by 0.05 e or more.", "A Bader charge is not an oxidation state: in a salt it's usually smaller, and in an alloy it also counts how the atoms share the space.", "Our own script averages the atoms' charges, and gives any maximum of the density on a bond between two like atoms of a non-metal or metalloid to those atoms.", "The remaining notes are on the crystal's structure and ground state.", "In our tests on five chlorides and bromides, the gap in r²SCAN with a U was up to 1.5 eV too narrow.", "r²SCAN+U+rVV10 can choose the wrong magnetic order, or give one to a crystal that really has none."], "values": {"mean_charges_e": {"Rb": 0.86, "Cd": 1.1, "Fe": 1.21, "Br": -0.63}, "charges_of_unlike_sites_e": {"Br1": -0.57, "Br2": -0.64, "Br3": -0.66}, "mean_basin_volumes_Å3": {"Rb": 28.7, "Cd": 17.4, "Fe": 14.8, "Br": 39.3}}, "structure": {"cell": {"a": 9.199, "b": 12.371, "c": 9.744, "beta": 111.22}, "sites": [["Rb", "4e", 0, 0.3543, 0.25], ["Cd", "4a", 0, 0, 0], ["Fe", "4e", 0, 0.6848, 0.25], ["Br", "4e", 0, 0.0827, 0.25], ["Br", "8f", 0.1195, 0.204, 0.6102], ["Br", "8f", 0.1846, 0.4244, 0.951]], "relaxed_in": "r²SCAN+U+rVV10 (U = 2.5 eV on Fe)", "starting_structure": "a calculated one from the Alexandria database"}, "ground_state": {"method": "r²SCAN+U+rVV10", "program": "our DFT code", "energy_above_hull_meV_per_atom": 58, "magnetic_order": "antiferromagnetic"}, "run_times": {"this_property": ["Our DFT code, r²SCAN+U+rVV10 single point with Bader charges (32 atoms, 48 k-points, spin-polarised): 1.7 min on 16 vCPUs (Intel Xeon)."]}}